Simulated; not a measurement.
{"formula": "Ni3Co3Te2O16", "space_group": "Cm", "property": "magnetic ground state among collinear orders", "method": {"name": "r²SCAN+U (U = 2.4 eV on Ni and 2.3 eV on Co)", "program": "dft", "known_error": "On oxides and halides with a U in our tests, it told rightly whether a magnet has a net moment or is an antiferromagnet in 158 of 184, missed measured ordered moments by 0.3 μB on average, and gave an order to 10 of 11 that really have none. Its competing phases and elements may have used any of our builds. Put on one zero, their energies agreed within 0.13 meV per atom in nine of ten, but about one magnetic run in fifty ended in another state."}, "notes": ["The moments are spins alone, and a site's is that within a sphere whose radius is about 0.4 of its atom's shortest bond.", "A label such as Ni1 counts that element's sites, in the structure's order.", "The values with spin–orbit coupling rest on a further run, with no atom moved and the spins started along c. All the others leave it out.", "The polarisation is averaged over about 0.1 eV."], "caution": "Some of these results are doubtful; see the notes after them.", "values": {"magnetic_order": "ferromagnetic", "kind_of_order_is_decided_in_this_method": true, "net_moment_μB_per_formula_unit": 1.0, "magnetisation_T": 0.047, "site_moments_μB": {"Ni1": 0.62, "Ni2": 0.85, "Co1": -0.09, "Co2": -0.09, "O2": -0.2, "O3": -0.16, "O5": -0.16, "O6": -0.1, "O8": -0.12, "O11": -0.08, "O12": -0.05}, "spin_polarisation_at_fermi_level_percent": 100, "whole_band_gap_of_the_insulating_spin_eV": 2.02, "with_spin_orbit": {"sizes_of_spin_moments_μB": {"Ni": {"from": 0.61, "to": 0.85}, "O": {"from": 0.0, "to": 0.2}}, "net_spin_moment_μB_per_formula_unit": 1.0}, "without_it_on_the_same_k_points": {"sizes_of_spin_moments_μB": {"Ni": {"from": 0.62, "to": 0.85}, "O": {"from": 0.0, "to": 0.2}}, "net_spin_moment_μB_per_formula_unit": 1.0}, "list_of_orders": [{"order": "spins opposed in all of the Co2–Ni1 pairs at 2.81 Å, none of the Ni1–Ni2 pairs at 4.77 Å and all of the Co2–Ni2 pairs at 4.78 Å (1.0 μB on Ni and 0.2 to 0.9 μB on Co)", "energy_meV_per_magnetic_atom": -45}, {"order": "spins opposed in all of the Co2–Ni1 pairs at 2.81 Å, none of the Ni1–Ni2 pairs at 4.77 Å and none of the Co2–Ni2 pairs at 4.78 Å (1.0 μB on Ni and 0.2 to 0.9 μB on Co)", "energy_meV_per_magnetic_atom": -41}, {"order": "spins opposed in all of the Co2–Ni1 pairs at 2.81 Å, all of the Ni1–Ni2 pairs at 4.77 Å and all of the Co2–Ni2 pairs at 4.78 Å (1.0 μB on Ni and 0.2 to 0.9 μB on Co)", "energy_meV_per_magnetic_atom": -40}, {"order": "parallel spins (1.0 μB on Ni and 0.2 to 1.0 μB on Co)", "energy_meV_per_magnetic_atom": 0}]}, "structure": {"cell": {"a": 9.75, "b": 5.632, "c": 8.977, "beta": 90.35}, "sites": [["Ni", "2a", 0, 0, 0], ["Ni", "4b", 0.0864, 0.2515, 0.5005], ["Co", "2a", 0.3395, 0, 0.5021], ["Co", "4b", 0.2531, 0.2532, 0.0008], ["Te", "2a", 0.5002, 0, 0.7776], ["Te", "2a", 0.8349, 0, 0.2758], ["O", "2a", 0.0044, 0, 0.3797], ["O", "2a", 0.1693, 0, 0.5976], ["O", "2a", 0.1695, 0, 0.0986], ["O", "2a", 0.3311, 0, 0.8833], ["O", "2a", 0.5047, 0, 0.401], ["O", "2a", 0.6544, 0, 0.6351], ["O", "2a", 0.6855, 0, 0.1256], ["O", "2a", 0.8342, 0, 0.8975], ["O", "4b", 0.0863, 0.244, 0.8834], ["O", "4b", 0.2537, 0.2437, 0.381], ["O", "4b", 0.4111, 0.2746, 0.1236], ["O", "4b", 0.4239, 0.2245, 0.6283]], "relaxed_in": "r²SCAN+U (U = 2.4 eV on Ni and 2.3 eV on Co)", "starting_structure": "a calculated one from the Alexandria database"}, "ground_state": {"method": "r²SCAN+U", "program": "dft", "energy_above_hull_meV_per_atom": 133}, "notes_on_the_results": {"notes": ["By their coarse meshes of k-points, the list's energies can be several meV off.", "This is the lowest state found from 52 collinear starts. The list's distances and energies, per Ni, are from rougher runs with fewer k-points, on the structure relaxed from parallel spins. With the two compared states relaxed and with the full k-points, the best other state (spins opposed in all of the Ni1–Ni2 pairs at 4.77 Å) lies 6.9 meV per Ni higher. The list leaves out further states, from −37 up.", "The electrons with a U may settle in several states, and this is the lowest that a search found in this cell. A run that starts from free atoms' orbitals, with high parallel spins, ends instead in another metallic state with moments of 2.4 μB. That lies 99 meV per atom above the lowest state that a search of the orbitals finds, with both on a starting guess that a learned potential had relaxed and DFT hadn't.", "It is a half-metal, with its gap in the minority spin.", "The crystal comes out as a metal with its U, which suits insulators: a U favours moments, and an order of charges or orbitals that would open a gap can be missed."]}}